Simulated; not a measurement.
{"formula": "Ba2YCu4O8", "space_group": "Cmmm", "property": "surface energy and work function", "of": {"face": "(1 1 0)", "termination": "CuO, with O at 0.34 Å beneath it as cut"}, "method": {"name": "r²SCAN on a slab", "program": "dft", "known_error": "In our r²SCAN tests on four faces of Fe and Ni, work functions were 0.25 to 1.0 eV too low, and Fe's mean surface energy matched measurement; other magnets' are untested."}, "notes": ["The slab was started in the crystal's magnetic order, and no other was tried at the face.", "The surface stress is rough: in our test on one face of a metal, it went from 0.8 to 1.9 N/m with the mesh and the thickness.", "The moments are sizes, for each element's outermost atoms, however deep those lie. Each is within a sphere whose radius is about 0.4 of its atom's shortest bond, so a change in that bond at the face changes the value by that alone.", "The cut breaks 11.4 Ba–O (2.74 to 2.95 Å), 7.6 Cu–O (1.93 to 1.94 Å) and 3.8 Y–O (2.40 Å) bonds per nm², for the two new faces together.", "The slab is bare and stoichiometric. A learned potential (PET-OMat) chose its cut and starting positions, from which r²SCAN relaxed it. A reconstruction may have been missed, and no other thickness was tried.", "The remaining notes are on the crystal's structure and ground state.", "Without a U, r²SCAN can turn an insulating oxide or halide with moments into a metal.", "r²SCAN can give a metal moments that are too large, or that the real one lacks, and can choose the wrong order."], "caution": "The crystal's structure or ground state is in some doubt; see the notes after the results.", "values": {"surface_energy_J_per_m2": 1.04, "work_function_eV": 4.64, "tensile_surface_stress_averaged_over_directions_N_per_m": 2.4, "outer_atoms_move_out_from_slab_middle_A": {"Cu": -0.1, "O": -0.15}, "moment_within_spheres_of_topmost_atoms_μB": {"Cu": 0.49}, "their_moment_within_spheres_in_the_crystal_μB": {"Cu": 0.47}}, "structure": {"cell": {"a": 3.854, "b": 27.102, "c": 3.857}, "sites": [["Ba", "4i", 0, 0.1352, 0], ["Y", "2a", 0, 0, 0], ["Cu", "4j", 0, 0.2872, 0.5], ["Cu", "4j", 0, 0.4389, 0.5], ["O", "4i", 0, 0.4472, 0], ["O", "4j", 0, 0.0525, 0.5], ["O", "4j", 0, 0.2182, 0.5], ["O", "4j", 0, 0.3543, 0.5]], "relaxed_in": "r²SCAN", "starting_structure": "a measured one from the Crystallography Open Database", "slab": {"atoms": 90, "thickness_A": 11.4, "surface_cell": {"a": 7.71, "b": 13.69, "gamma": 90.0}}}, "ground_state": {"method": "r²SCAN", "program": "dft", "energy_above_hull_meV_per_atom": 0, "magnetic_order": "antiferromagnetic"}, "notes_on_the_results": {"notes": ["The remaining notes are on the crystal's structure and ground state.", "Learned potentials relaxed some other structures of this formula and put them higher, and DFT didn't calculate them, so one may still be lower."]}, "run_times": {"this_property": ["The learned potential PET-OMat, first guess at the structure, which DFT may not use (30 atoms): 16 s on 4 vCPUs (AMD EPYC).", "The learned potential PET-OMat, screening and relaxations of candidate slabs, 4 runs: from 90 s (at most 96 atoms, 1 face) to 4.5 min (at most 135 atoms, 4 faces) on 16 vCPUs (AMD EPYC), summing to 11 min.", "r²SCAN relaxation in a fixed cell, 4 runs (spin-polarised, cell with vacuum): from 1.9 min (30 atoms, 49 k-points, 4 steps) to 5.6 min (90 atoms, 15 k-points, 7 steps) on 16 vCPUs (AMD EPYC), summing to 15 min.", "r²SCAN single point, 6 runs (spin-polarised): from 2.1 min (30 atoms, 500 k-points) to 9.9 min (90 atoms, 32 k-points, cell with vacuum) on 16 vCPUs, summing to 29 min.", "Together these used 15 vCPU-hours.", "These runs were for 3 cuts of its faces together."]}}